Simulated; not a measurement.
{"formula": "Ti3TaPd", "space_group": "C2/m", "property": "electric field gradients and quadrupole couplings", "method": {"name": "r²SCAN", "program": "our DFT code", "known_error": "In our tests on 74 crystals, none a known magnet or with a U, 83 quadrupole couplings lay typically 10% from the measured ones, but small ones can be far off, and in four salts with nearly degenerate d orbitals Fe's Mössbauer splittings were mostly 1.6 to 3 times too large."}, "notes": ["The gradients are for atoms at rest. Vzz is the tensor's principal value of largest size. A coupling is the size of eQVzz/h, for the isotope's tabulated quadrupole moment Q (Stone, IAEA, INDC(NDS)-0833, 2021). A site's number counts its element's sites in the structure's order.", "Spin–orbit coupling is left out, which can move the gradients at and beside Ta. In our tests it moved some heavy elements' by next to nothing, and Bi's in Bi₂Se₃ by over half.", "The gradient at Pd is what is left of large parts that cancel. In our repeats of gradients over 0.3 × 10²¹ V/m² that passed our other checks, our DFT code's and VASP's sizes differed by over a quarter at 3 of 36 sites of Pd and 12 of 55 of Pt.", "The gradients are those of the magnetic state, whose order, uneven filling of the orbitals or slight distortion can give a site a gradient or an asymmetry that the structure's symmetry forbids. Where it makes a site's atoms differ, the largest is given. An NQR line leaves out the hyperfine field of that order, which would split it."], "caution": "Some of these results are doubtful; see the notes after them.", "values": {"sites": {"Ti1": {"Vzz_1e21_V_per_m2": -1.2, "asymmetry": 0.42, "Vzz_axis": "along b", "isotope": "49Ti", "quadrupole_coupling_size_MHz": 7.19, "highest_NQR_line_MHz": 1.51}, "Ti2": {"Vzz_1e21_V_per_m2": 1.78, "asymmetry": 0.15, "Vzz_axis": "at 70° to its shortest bond (to Pd)", "isotope": "49Ti", "quadrupole_coupling_size_MHz": 10.6, "highest_NQR_line_MHz": 2.27}, "Ti3": {"Vzz_1e21_V_per_m2": 4.27, "asymmetry": 0.25, "Vzz_axis": "at 60° to its shortest bond (to Ti)", "isotope": "49Ti", "quadrupole_coupling_size_MHz": 25.5, "highest_NQR_line_MHz": 5.43}, "Ta": {"Vzz_1e21_V_per_m2": 2.29, "asymmetry": 0.97, "isotope": "181Ta", "quadrupole_coupling_size_MHz": 176, "highest_NQR_line_MHz": 33.8}, "Pd": {"Vzz_1e21_V_per_m2": 8.43, "asymmetry": 0.78, "isotope": "105Pd", "quadrupole_coupling_size_MHz": 134, "highest_NQR_line_MHz": 36.9}}}, "structure": {"cell": {"a": 15.937, "b": 3.289, "c": 6.463, "beta": 101.96}, "sites": [["Ti", "4i", 0.001, 0, 0.2474], ["Ti", "4i", 0.1965, 0, 0.8538], ["Ti", "4i", 0.4046, 0, 0.4481], ["Ta", "4i", 0.1999, 0, 0.3504], ["Pd", "4i", 0.4024, 0, 0.9513]], "relaxed_in": "r²SCAN", "starting_structure": "a calculated one from the Alexandria database"}, "ground_state": {"method": "r²SCAN", "program": "our DFT code", "energy_above_hull_meV_per_atom": 74, "magnetic_order": "antiferromagnetic"}, "notes_on_the_results": {"notes": ["At Ta and Pd, a coarser mesh of k-points may change the gradient by up to a quarter, or by 0.04 × 10²¹ V/m² where it is small.", "Where the asymmetry is near 1, Vzz's sign and axis say little.", "The remaining notes are on the crystal's structure and ground state.", "DFT often gives a metal weak moments that the real one lacks, so this one's may not be real."]}, "run_times": {"this_property": ["Our DFT code, r²SCAN single point with electric field gradients, 2 runs (20 atoms, spin-polarised): 1.8 min (300 k-points) and 2.3 min (640 k-points) on 16 vCPUs (AMD EPYC)."]}}